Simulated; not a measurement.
{"molecule": "Rh(dmae)", "what": "The cross section and rate for the ionisation of (2-dimethylaminoethoxo)rhodium by electrons, with its polarisability, in the gas", "formula": "C4H10NORh", "ligands": {"dmae": "2-dimethylaminoethoxo"}, "about": "Each species is calculated as one molecule in vacuum, in its lowest form found. Molecules are chosen to fill series, and some have never been made.", "series": ["The ions of M(dmae), in the gas", "The ions of RhX, in the gas"], "method": {"structure": "The lowest form found of the neutral, a singlet, from starts that the learned potential OrbMol-v2 proposed. It was relaxed in ωB97X-D3(BJ), in PySCF.", "cross_section": "The binary-encounter-Bethe (BEB) model of Kim and Rudd (Phys. Rev. A 50, 3954), a formula with no fitted constant, on the binding and kinetic energies of Hartree–Fock orbitals from PySCF 2.15.1. Those are in def2-TZVP. The level with the largest share (91%) of the orbital that ωB97X-D3(BJ)'s ion lacks is moved to ωB97M-V's vertical ionisation energy, as is any that lies above that, and the others keep Hartree–Fock's energies, which are often too deep. The rates depend strongly on those levels, so they're rougher than the peak. It's the total over all the ions that a collision gives, but leaves out excitation followed by autoionisation. Orbitals of like energies are listed together. Atoms beyond Ne have that basis uncontracted, and SBKJC core potentials, after Huo and Kim (Chem. Phys. Lett. 319, 576). Ionisation from those cores is left out.", "on_G₀W₀'s_levels": "The same sum, on ωB97X-D3(BJ)'s orbitals in that basis, with their binding energies from PySCF's G₀W₀ (density-fitted, by analytic continuation), and with no level moved. Each estimates a band of the photoelectron spectrum, without spin–orbit coupling, though beyond about 20 eV a real band often breaks up into satellites. Levels that DFT puts deeper than 40 eV only keep DFT's energies, and are marked so. A level's make-up is Löwdin's, in the free atoms' orbitals. Each spin has levels of its own, which only roughly stand for the ion's multiplets.", "dipole_and_polarisability": "ωB97M-V without its VV10 term, in PySCF, with all electrons in x2c-TZVPPall and diffuse functions. The polarisability is the electronic part alone, from the dipole in small static fields."}, "checks_against_measurements": ["On 1 measured peak cross section of a transition metal's compound, BEB on Hartree–Fock's levels is off by 0.30 Å² (2.0%), but that is too few to judge. BEB on G₀W₀'s levels is off by 9.7%.", "The rates, and the cross sections away from the peak, aren't checked.", "On 23 measured first photoelectron bands of transition metals' compounds (mostly closed shells), G₀W₀ is off by a mean of 0.25 eV (2.6%) and at most 0.7 eV, which passes the limit of 5% that was set beforehand. Their deeper levels aren't checked.", "On 16 measured polarisabilities (of hydrides, halides, three metallocenes and OsO4), ωB97M-V is off by a mean of 0.31 Å³ (3.6%), which passes the limit of 6% that was set beforehand, as do its trends. It had no case like this one, so this counts as unchecked."], "doubts": ["Some of these results are doubtful; see the notes after them."], "vertical_ionisation_energy_eV": {"ωB97M-V": 6.47, "PBE0-D3(BJ)": 6.32, "r²SCAN-D4": 6.17, "B2GP-PLYP-D3(BJ)": 6.49, "CCSD(T)": 6.43}, "Hartree–Fock_orbitals_[binding_eV,kinetic_eV,electrons]": [[8.3, 64.2, 1], [8.5, 68.6, 3, "moved to the ionisation energy"], [9.6, 73.2, 2], [9.9, 62.1, 1], [10.0, 70.0, 1], [10.2, 67.0, 1], [10.6, 62.8, 1], [11.4, 55.5, 2], [12.2, 49.8, 1], [12.6, 50.2, 1], [13.5, 38.2, 2], [13.8, 42.8, 2], [14.3, 45.5, 2], [14.6, 33.4, 2], [15.4, 30.1, 3], [15.6, 33.4, 1], [16.1, 32.3, 2], [17.3, 33.1, 2], [18.2, 29.1, 4], [21.2, 39.1, 2], [23.5, 40.5, 2], [26.4, 36.8, 2], [26.8, 41.0, 2], [33.4, 64.3, 2], [34.3, 49.7, 2], [61.5, 64.8, 3], [63.1, 64.8, 3], [99.6, 43.0, 2], [306.2, 436.0, 8], [424.5, 602.0, 2], [556.4, 794.5, 2]], "BEB_cross_section_Å²": {"8 eV": 0.482, "10 eV": 1.24, "12 eV": 2.38, "15 eV": 4.43, "20 eV": 8.61, "30 eV": 14.9, "50 eV": 20.3, "70 eV": 21.6, "100 eV": 21.3, "200 eV": 17.3, "500 eV": 10.4, "1000 eV": 6.35}, "its_peak": {"eV": 78, "Å²": 21.7}, "BEB_rate_coefficient_for_Maxwellian_electrons_m³_per_s": {"kT = 2 eV": {"value": 1.6e-15, "with_the_methods'_highest_and_lowest_ionisation_energies": [1.6e-15, 1.8e-15]}, "kT = 3 eV": {"value": 7.8e-15, "with_the_methods'_highest_and_lowest_ionisation_energies": [7.8e-15, 8.6e-15]}, "kT = 5 eV": {"value": 3.7e-14, "with_the_methods'_highest_and_lowest_ionisation_energies": [3.7e-14, 3.9e-14]}, "kT = 10 eV": {"value": 1.6e-13, "with_the_methods'_highest_and_lowest_ionisation_energies": [1.6e-13, 1.7e-13]}}, "on_G₀W₀'s_levels": {"G₀W₀_levels_[binding_eV,kinetic_eV,electrons,make-up]": [[6.6, 67.0, 3, "73% Rh 4d"], [6.7, 73.4, 1, "62% Rh 4d, 30% O 2p"], [7.2, 72.1, 2, "98% Rh 4d"], [7.7, 74.5, 2, "86% Rh 4d"], [9.2, 56.9, 2, "53% O 2p, 28% Rh 4d"], [9.7, 58.1, 2, "44% O 2p, 26% Rh 4d"], [11.0, 47.1, 2, "45% N 2p"], [12.7, 37.2, 2, "48% C 2p, 32% H 1s"], [13.0, 43.3, 2, "39% C 2p, 20% H 1s"], [13.3, 44.5, 2, "42% C 2p, 28% O 2p"], [13.7, 35.1, 2, "54% C 2p, 31% H 1s"], [14.5, 31.1, 4, "57% C 2p, 30% H 1s"], [15.0, 32.8, 2, "52% C 2p, 25% H 1s"], [16.1, 34.4, 2, "47% C 2p, 21% H 1s"], [16.8, 29.6, 4, "50% C 2p, 22% H 1s"], [19.2, 40.5, 2, "28% H 1s, 25% C 2p"], [21.0, 41.7, 2, "29% H 1s, 29% C 2s"], [23.5, 38.0, 2, "47% C 2s, 30% H 1s"], [23.6, 42.6, 2, "44% C 2s, 20% H 1s"], [28.5, 66.3, 2, "52% O 2s"], [29.4, 48.8, 2, "36% N 2s, 27% C 2s"], [53.9, 65.1, 3, "100% Rh 4p", "DFT's"], [54.8, 65.1, 3, "99% Rh 4p", "DFT's"], [87.7, 43.7, 2, "99% Rh 4s", "DFT's"], [280.4, 435.5, 8, "99% C 1s", "DFT's"], [393.7, 601.5, 2, "100% N 1s", "DFT's"], [521.0, 793.9, 2, "100% O 1s", "DFT's"]], "BEB_cross_section_Å²": {"8 eV": 0.729, "10 eV": 2.23, "12 eV": 3.95, "15 eV": 6.72, "20 eV": 11.8, "30 eV": 18.8, "50 eV": 24.5, "70 eV": 25.6, "100 eV": 24.9, "200 eV": 20.0, "500 eV": 11.9, "1000 eV": 7.22}, "its_peak": {"eV": 73, "Å²": 25.6}, "BEB_rate_coefficient_for_Maxwellian_electrons_m³_per_s": {"kT = 2 eV": 2.5e-15, "kT = 3 eV": 1.2e-14, "kT = 5 eV": 5.2e-14, "kT = 10 eV": 2.1e-13}, "agreement": "Its first level, at 6.55 eV, is 1% above ωB97M-V's vertical ionisation energy without its spin–orbit shift. Its peak is 18% above that on Hartree–Fock's levels, and its rate at kT = 3 eV is 53% above theirs."}, "in_ωB97M-V": {"dipole_moment_D": 4.47, "mean_polarisability_Å³": 14.6}, "atoms_in_ωB97X-D3(BJ)_Å": "Rh 0.000 0.000 0.000; O 0.431 -1.173 -1.502; C 1.344 -0.571 -2.364; C 2.334 0.282 -1.574; N 1.596 1.225 -0.683; C 2.484 1.725 0.376; C 1.071 2.365 -1.456; H 0.841 0.057 -3.134; H 1.918 -1.339 -2.920; H 2.919 -0.380 -0.920; H 3.031 0.847 -2.224; H 1.919 2.395 1.040; H 3.337 2.286 -0.054; H 2.864 0.880 0.964; H 0.406 2.001 -2.249; H 0.495 3.023 -0.791; H 1.899 2.943 -1.909", "notes_on_the_results": {"doubts": ["The triplet of Rh(dmae) lies too close to its singlet to be sure of its spin.", "In ωB97M-V, Rh(dmae) is a mixture of spins (⟨S²⟩ is 0.29, against 0.00 for a pure singlet), and no energy is corrected for that.", "In the reference determinant of B2GP-PLYP-D3(BJ), Rh(dmae)⁺ at the neutral's structure is a mixture of spins (⟨S²⟩ is 0.96, against 0.75 for a pure doublet), which makes B2GP-PLYP-D3(BJ) less sure."]}, "run_times": ["ωB97X-D3(BJ) relaxations of a neutral species, with its vibrations, and its single points in four functionals and with spin–orbit coupling, and its ions at that structure, its Hartree–Fock orbitals and its dipole in small fields, in PySCF (17 atoms): 2,050 s on 8 vCPUs (AMD EPYC).", "ωB97X-D3(BJ) single points of a neutral and its cation, with the neutral's Hartree–Fock orbitals and G0W0 levels, in PySCF (17 atoms): 590 s on 8 vCPUs (AMD EPYC)."]}